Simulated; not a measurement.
{"formula": "CaMn3O5", "space_group": "P2_1/m", "property": "orbital make-up of the electronic states", "method": {"name": "r²SCAN+U (U = 1.7 eV on Mn), with Löwdin's projections of the states", "program": "our DFT code", "known_error": "In our tests on eleven compounds of Cr to Ni, VASP's U, which acts on other orbitals than our DFT code's, gave the d states 1 to 9 points more of the valence edge, in one made the lowest empty state another band's, and moved the d states' centre up by up to 0.4 eV and the anion's p down by up to 0.6 in the five where those were compared, while another choice of orbitals often changes a share by 10 to 60% of itself."}, "notes": ["Our DFT code projects the states on free atoms' orbitals, made orthogonal by Löwdin's method, and our own script averages over energy, so counts and shares are approximate.", "A shell's centre is the mean energy of the middle 80% of its filled states, over all its element's atoms, and its marks are the means around their 10% and 90% points. Its count includes its share of the bonds, so a formally empty shell has one too.", "What a shell has below the lowest energy that is counted, as in the 2s bands of N, O and F, is left out, so its count can be short.", "Energies are from the valence-band top, and states are counted down to −12 eV. A shell may have gaps between its marks, so its centre is a mean and needn't be a level. Weight in a distant band can pull a mark far out, and the centre too.", "The U lowers the filled states of the shell that it acts on and raises the empty ones, so these figures depend on its size.", "The shares of the highest filled and the lowest empty state are means over any states that are degenerate with them. Those within 0.3 eV can differ, since a flatter band nearby can outweigh that state.", "The rest of the states lies in shells that aren't named, such as most elements' outer s, or in no orbital, as between the atoms. Most metals' empty p shells aren't projected on, so their neighbours' counts and shares take in part of that weight.", "The empty d shell of Ca is projected on for the shares, and not for the counts.", "The d shell of Ca is wide enough to take in part of the neighbours' states, so its weight in the filled states can be too high.", "The remaining notes are on the crystal's structure and ground state.", "In our tests on oxides, the gap in r²SCAN with a U missed measured ones by 0.5 eV on average, and was about as often too wide as too narrow.", "r²SCAN+U can choose the wrong magnetic order, or give one to a crystal that really has none.", "With a U, an order of the d orbitals can distort a crystal far more than it really does."], "caution": "The crystal's structure or ground state is in some doubt; see the notes after the results.", "structure": {"cell": {"a": 3.13, "b": 12.531, "c": 5.258, "beta": 106.34}, "sites": [["Ca", "2e", 0.4585, 0.25, 0.9389], ["Mn", "2a", 0, 0, 0], ["Mn", "4f", 0.2892, 0.6085, 0.5482], ["O", "2e", 0.8017, 0.25, 0.6025], ["O", "4f", 0.0547, 0.1342, 0.1735], ["O", "4f", 0.4336, 0.0464, 0.7313]], "relaxed_in": "r²SCAN+U (U = 1.7 eV on Mn)", "starting_structure": "a calculated one from the Open Quantum Materials Database"}, "values": {"filled_shells": {"Mn 3d": {"electrons_per_atom": 5.0, "centre_eV": -4.17, "lower_mark_eV": -6.4, "upper_mark_eV": -1.6}, "O 2p": {"electrons_per_atom": 5.2, "centre_eV": -4.28, "lower_mark_eV": -6.4, "upper_mark_eV": -2.1}}, "shares_within_0.3_eV_of_the_valence_band_top_percent": {"Mn 3d": 52, "O 2p": 41, "Ca 3d": 1, "the rest": 5}, "shares_within_0.3_eV_of_the_conduction_band_bottom_percent": {"Mn 3d": 51, "O 2p": 42, "Ca 3d": 2, "the rest": 5}, "shares_of_the_highest_filled_state_percent": {"Mn 3d": 51, "O 2p": 44, "Ca 3d": 1, "the rest": 4}, "shares_of_the_lowest_empty_state_percent": {"Mn 3d": 53, "O 2p": 38, "Ca 3d": 1, "the rest": 7}}, "ground_state": {"method": "r²SCAN+U", "program": "our DFT code", "energy_above_hull_meV_per_atom": 33, "magnetic_order": "antiferromagnetic"}, "notes_on_the_results": {"notes": ["The remaining notes are on the crystal's structure and ground state.", "The crystal's relaxation began in space group Cmcm with 18 atoms in the primitive cell, and didn't keep that symmetry.", "Against the structure on which the magnetic orders were first compared, the lowest one's relaxation strains the crystal by up to 1.2% and shifts atoms by up to 0.22 Å.", "The electrons with a U may settle in several states, and this is the lowest that a search found in this cell."]}, "run_times": {"this_property": ["Our DFT code, r²SCAN+U single point with density of states, 2 runs (36 atoms, 126 k-points, 550-point k-mesh for the density of states, spin-polarised): 2.8 to 2.9 min each on 16 vCPUs (AMD EPYC).", "Of these, the runs added for the analysis of the shells (methods run: r²SCAN+U) used 45 vCPU-minutes.", "Of these, the runs added for the analysis of the band edges (methods run: r²SCAN+U) used 46 vCPU-minutes.", "A calculation may also rest on runs that weren't added for it."]}}